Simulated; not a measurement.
{"formula": "Au7Ga3", "space_group": "P6_3mc", "property": "Bader charges", "method": {"name": "r²SCAN, with Bader's analysis of the density", "program": "our DFT code", "known_error": "In our tests on over 100 crystals, our DFT code's and VASP's mean charges of an element differed by 0.01 e in the median, and by about 0.3 e at most, in perchlorates, where our DFT code's match a calculation with all the electrons."}, "notes": ["Sites are numbered by element in the order of the structure's list, and are given only where an element's atoms differ by 0.05 e or more.", "A Bader charge is not an oxidation state: in a salt it's usually smaller, and in an alloy it also counts how the atoms share the space.", "Our own script averages the atoms' charges, and gives any maximum of the density on a bond between two like atoms of a non-metal or metalloid to those atoms.", "Electrons between the atoms, as in an electride, count as an atom's unless the density has a maximum there.", "The values leave out spin–orbit coupling."], "values": {"mean_charges_e": {"Au": -0.33, "Ga": 0.76}, "charges_of_unlike_sites_e": {"Au1": -0.39, "Au2": -0.29, "Au3": -0.34}, "mean_basin_volumes_Å3": {"Au": 20.3, "Ga": 12.4}}, "structure": {"cell": {"a": 8.372, "c": 5.913}, "sites": [["Au", "2b", "1/3", "2/3", 0], ["Au", "6c", 0.1113, 0.8887, 0.3042], ["Au", "6c", 0.4664, 0.5336, 0.3575], ["Ga", "6c", 0.2042, 0.7958, 0.69]], "relaxed_in": "r²SCAN", "starting_structure": "a calculated one from the Alexandria database"}, "ground_state": {"method": "r²SCAN", "program": "our DFT code", "energy_above_hull_meV_per_atom": 27, "magnetic_order": "none"}, "run_times": {"this_property": ["Our DFT code, r²SCAN single point with Bader charges (20 atoms, 324 k-points): 33 s on 16 vCPUs (Intel Xeon)."]}}